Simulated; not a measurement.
{"formula": "Be2Si2AsP3", "space_group": "C2", "property": "shifts of the vibrations at Γ with pressure", "method": {"name": "harmonic modes at Γ, from force constants by perturbation theory in r²SCAN, in cells with 2% less and more volume, with the shape and atoms relaxed", "program": "The DFT code, with our own scripts for the modes and their slopes", "known_error": "In our tests on 14 insulators without moments, half of 62 measured slopes, all under 10 cm⁻¹ per GPa, were met within 0.4, and nine in ten within 1.1."}, "notes": ["A Grüneisen parameter is −d ln ν/d ln V, and a slope is that times the frequency over the bulk modulus, both at zero pressure and 0 K.", "In our tests, two codes' Grüneisen parameters differed by up to 0.15 for lines above 170 cm⁻¹, and mostly by up to 0.4 for those from 90 to 150, and none under 90 was compared. For a line near 90 cm⁻¹ that pressure softens fast, they were −5.9 and −4.4.", "Polar modes are taken at their transverse frequencies.", "The cell's angles change too, so the axes' changes needn't add up to the volume's.", "The remaining notes are on the crystal's structure and ground state.", "The gap in r²SCAN is typically 20 to 30% too narrow, by our tests."], "values": {"highest_mode_slope_cm-1_per_GPa": 8.8, "highest_mode_gruneisen_parameter": 1.42, "least_gruneisen_parameter_of_modes_from_50_cm-1": -0.51, "modes": [{"frequency_cm-1": 169, "symmetry": "B", "allowed_in": "Raman and infrared", "gruneisen_parameter": -0.5, "slope_cm-1_per_GPa": -0.8, "kinetic_energy_and_motion": "As 40%, P 33%, Si 20%"}, {"frequency_cm-1": 171, "symmetry": "A", "allowed_in": "Raman and infrared", "gruneisen_parameter": -0.51, "slope_cm-1_per_GPa": -0.9, "kinetic_energy_and_motion": "As 37%, P 36%, Si 20%"}, {"frequency_cm-1": 200, "symmetry": "B", "allowed_in": "Raman and infrared", "gruneisen_parameter": 0.12, "slope_cm-1_per_GPa": 0.2, "kinetic_energy_and_motion": "As 50%, P 28%, Si 19%"}, {"frequency_cm-1": 237, "symmetry": "B", "allowed_in": "Raman and infrared", "gruneisen_parameter": -0.03, "slope_cm-1_per_GPa": -0.1, "kinetic_energy_and_motion": "P 57%, Si 18%"}, {"frequency_cm-1": 238, "symmetry": "A", "allowed_in": "Raman and infrared", "gruneisen_parameter": -0.03, "slope_cm-1_per_GPa": -0.1, "kinetic_energy_and_motion": "P 49%, Si 30%"}, {"frequency_cm-1": 251, "symmetry": "A", "allowed_in": "Raman and infrared", "gruneisen_parameter": -0.01, "slope_cm-1_per_GPa": 0.0, "kinetic_energy_and_motion": "P 74%, Si 18%"}, {"frequency_cm-1": 311, "symmetry": "B", "allowed_in": "Raman and infrared", "gruneisen_parameter": 0.94, "slope_cm-1_per_GPa": 3.1, "kinetic_energy_and_motion": "P 80%"}, {"frequency_cm-1": 315, "symmetry": "A", "allowed_in": "Raman and infrared", "gruneisen_parameter": 0.94, "slope_cm-1_per_GPa": 3.1, "kinetic_energy_and_motion": "P 72%"}, {"frequency_cm-1": 354, "symmetry": "B", "allowed_in": "Raman and infrared", "gruneisen_parameter": 0.92, "slope_cm-1_per_GPa": 3.4, "kinetic_energy_and_motion": "P 64%, Si 19%, As 16%"}, {"frequency_cm-1": 433, "symmetry": "A", "allowed_in": "Raman and infrared", "gruneisen_parameter": 1.1, "slope_cm-1_per_GPa": 5.0, "kinetic_energy_and_motion": "Si 69%, P 23%"}, {"frequency_cm-1": 441, "symmetry": "B", "allowed_in": "Raman and infrared", "gruneisen_parameter": 1.21, "slope_cm-1_per_GPa": 5.6, "kinetic_energy_and_motion": "Si 50%, P 42%"}, {"frequency_cm-1": 459, "symmetry": "B", "allowed_in": "Raman and infrared", "gruneisen_parameter": 1.02, "slope_cm-1_per_GPa": 4.9, "kinetic_energy_and_motion": "Si 63%, P 20%, Be 16%"}, {"frequency_cm-1": 468, "symmetry": "A", "allowed_in": "Raman and infrared", "gruneisen_parameter": 1.21, "slope_cm-1_per_GPa": 5.9, "kinetic_energy_and_motion": "Si 58%, P 35%"}, {"frequency_cm-1": 475, "symmetry": "A", "allowed_in": "Raman and infrared", "gruneisen_parameter": 1.28, "slope_cm-1_per_GPa": 6.4, "kinetic_energy_and_motion": "Si 50%, P 35%"}, {"frequency_cm-1": 484, "symmetry": "B", "allowed_in": "Raman and infrared", "gruneisen_parameter": 1.34, "slope_cm-1_per_GPa": 6.8, "kinetic_energy_and_motion": "P 45%, Si 44%"}, {"frequency_cm-1": 524, "symmetry": "B", "allowed_in": "Raman and infrared", "gruneisen_parameter": 1.76, "slope_cm-1_per_GPa": 9.7, "kinetic_energy_and_motion": "Be 82%; stretches Be–P"}, {"frequency_cm-1": 526, "symmetry": "A", "allowed_in": "Raman and infrared", "gruneisen_parameter": 1.66, "slope_cm-1_per_GPa": 9.1, "kinetic_energy_and_motion": "Be 82%; stretches Be–P and Be–As"}, {"frequency_cm-1": 560, "symmetry": "B", "allowed_in": "Raman and infrared", "gruneisen_parameter": 1.38, "slope_cm-1_per_GPa": 8.1, "kinetic_energy_and_motion": "Be 73%, P 18%; stretches Be–P and Be–As"}, {"frequency_cm-1": 564, "symmetry": "A", "allowed_in": "Raman and infrared", "gruneisen_parameter": 1.54, "slope_cm-1_per_GPa": 9.1, "kinetic_energy_and_motion": "Be 76%, P 19%; stretches Be–P"}, {"frequency_cm-1": 586, "symmetry": "B", "allowed_in": "Raman and infrared", "gruneisen_parameter": 1.62, "slope_cm-1_per_GPa": 9.9, "kinetic_energy_and_motion": "Be 74%, P 23%; stretches Be–P"}, {"frequency_cm-1": 588, "symmetry": "A", "allowed_in": "Raman and infrared", "gruneisen_parameter": 1.42, "slope_cm-1_per_GPa": 8.8, "kinetic_energy_and_motion": "Be 86%; stretches Be–P"}], "bulk_modulus_GPa": 96, "percent_change_of_axes_for_1_percent_of_volume": {"a": 0.33, "b": 0.33, "c": 0.34}}, "structure": {"cell": {"a": 11.519, "b": 5.168, "c": 5.174, "beta": 116.53}, "sites": [["Be", "4c", 0.128, 0, 0.8702], ["Si", "4c", 0.1268, 0.4867, 0.3824], ["As", "2a", 0, 0.761, 0], ["P", "2b", 0, 0.2283, 0.5], ["P", "4c", 0.25, 0.2424, 0.2379]], "relaxed_in": "r²SCAN", "starting_structure": "a calculated one from the Open Quantum Materials Database"}, "ground_state": {"method": "r²SCAN", "program": "dft", "energy_above_hull_meV_per_atom": 4, "magnetic_order": "none"}, "notes_on_the_results": {"notes": ["A separate calculation of its harmonic spectrum, by frozen waves, found no imaginary mode at its own wavevectors."]}, "run_times": {"this_property": ["r²SCAN relaxation in a fixed cell, 7 runs (8 atoms, 245 k-points): from 5 s (1 step) to 14 s (4 steps) on 16 vCPUs (AMD EPYC), summing to 69 s.", "r²SCAN DFPT Γ-point phonons with their ground state, 3 runs (8 atoms, 144 k-points): 17 s each on 16 vCPUs (AMD EPYC), summing to 51 s.", "Together these used 32 vCPU-minutes."]}}